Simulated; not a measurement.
{"formula": "TlPaI6", "space_group": "C2/m", "property": "one free layer's structure and bands, and the energy to peel it off the crystal", "method": {"name": "r²SCAN+rVV10, with HSE06 for the gap that is marked so", "program": "dft", "known_error": "In our tests its exfoliation energies lay within the wide scatter of measurements for three crystals and 35% under the one measurement for a fourth, the gaps of 11 monolayers were on average a fifth narrower than tunnelling spectra give on a substrate (which itself narrows them), and the ionisation energies of three dichalcogenides were within 0.15 eV of the usual values on a substrate, so that with the narrow gaps their affinities came out 0.4 to 0.6 eV too large, while wide-gap BN's ionisation energy was 1.5 eV too small. Those tests were all without HSE06."}, "notes": ["Here k is in the reciprocal vectors of the layer's cell.", "The layer's other figures leave out spin–orbit coupling.", "The shortest contact between the crystal's layers is I–I.", "The layer was relaxed with about 14 Å of vacuum between its images, keeping its symmetry, and wasn't tested for distortions or unstable vibrations. Its cell is converged to about 0.3% by its stress, with any steps made between relaxations in fixed cells.", "The space group and the ground state are the bulk crystal's, as are the sizes of the errors in the later notes, though their warnings about the method hold for the layer too.", "The remaining notes are on the crystal's structure and ground state.", "Few compounds of Pa have been made, so a missing competing phase is likelier than usual.", "Where empty 5f levels set the gap, that in r²SCAN+rVV10 can be far narrower than a hybrid functional's, and we haven't tested it against measurement.", "With spin–orbit coupling a gap in r²SCAN+rVV10 is usually too narrow, so it needn't be nearer the real one than the gap without."], "caution": "Some of these results are doubtful; see the notes after them.", "structure": {"free_layer": {"layer_group_in_its_standard_setting": "p112/m", "cell": {"a": 7.649, "b": 8.17, "gamma": 106.59}, "columns": ["element", "x", "y", "height_Å"], "atoms": [["Tl", 0.0, 0.0, 0.0], ["Pa", 0.5, 0.5, 0.0], ["I", 0.2563, 0.3062, -2.098], ["I", 0.7437, 0.6938, -2.098], ["I", 0.2978, 0.7553, 0.0], ["I", 0.7022, 0.2447, 0.0], ["I", 0.2563, 0.3062, 2.098], ["I", 0.7437, 0.6938, 2.098]], "relaxed_in": "r²SCAN+rVV10"}, "bulk_crystal": {"cell": {"a": 8.142, "b": 12.354, "c": 7.605, "beta": 106.33}, "sites": [["Tl", "2a", 0, 0, 0], ["Pa", "2d", 0, 0.5, 0.5], ["I", "4i", 0.2391, 0, 0.6973], ["I", "8j", 0.1906, 0.3299, 0.7459]], "relaxed_in": "r²SCAN+rVV10", "starting_structure": "a calculated one from the Alexandria database"}}, "values": {"exfoliation_energy_meV_per_Å2": 11.8, "exfoliation_energy_meV_per_atom": 88, "layer_band_gap_eV": 1.63, "layer_gap_is_direct": null, "layer_least_direct_gap_eV": 1.63, "layer_least_direct_gap_at": "a point near k = (0.07, −0.45)", "layer_band_gap_hse06_eV": 2.53, "layer_band_gap_with_spin_orbit_eV": 1.43, "layer_ionisation_energy_eV": 6.59, "layer_electron_affinity_eV": 4.96, "layer_magnetic_order": "none", "layer_thickness_between_outermost_nuclei_Å": 4.2, "layer_strain_when_freed_percent": {"least": 0.1, "greatest": 0.7}, "layer_spacing_in_the_crystal_Å": 6.18, "shortest_contact_between_layers_Å": 4.12}, "ground_state": {"method": "r²SCAN+rVV10", "program": "dft", "energy_above_hull_meV_per_atom": 0, "magnetic_order": "none"}, "notes_on_the_results": {"notes": ["The layer's gap comes out indirect, with its valence top at a point near k = (0.07, −0.45) and its conduction bottom at k = (0.5, −0.5), but by under 0.1 eV, too little for the method to settle.", "In HSE06, by the DFT code, at the same positions and without spin–orbit coupling, the layer's gap is 2.53 eV, direct or nearly so. The crystal's gap in HSE06 is 2.38 eV.", "In the DFT code's r²SCAN+rVV10, the layer's gap is 1.43 eV with spin–orbit coupling and 1.63 eV without."]}, "run_times": {"this_property": ["r²SCAN+rVV10 single point, 9 runs (8 atoms): from 10 s to 21 s (both of those: 9 k-points, cell with vacuum) on 4 vCPUs, summing to 2.4 min.", "r²SCAN+rVV10 relaxation in a fixed cell, 6 runs (8 atoms, 9 k-points, cell with vacuum): from 7 s (2 steps) to 10 s (4 steps) on 16 vCPUs, summing to 54 s.", "r²SCAN+rVV10 single point with band energies, 6 runs (8 atoms, cell with vacuum): from 12 s (8 k-points, bands at 20 k-points) to 33 s (9 k-points, bands at 75 k-points) on 16 vCPUs, summing to 2.0 min.", "HSE06 single point with band energies (8 atoms, 6 k-points, bands at 5 k-points, cell with vacuum): 3.0 min on 32 vCPUs (AMD EPYC).", "HSE06 single point with band energies (8 atoms, 3×3×3 k-mesh, bands at 5 k-points): 99 s on 16 vCPUs (AMD EPYC).", "r²SCAN+rVV10+SOC single point with band energies, 2 runs (8 atoms, 8 k-points, cell with vacuum): 18 s (with a search for the band edges over many further k-points) and 21 s (bands at 16 k-points) on 16 vCPUs (AMD EPYC).", "Together these used 3.2 vCPU-hours."]}}